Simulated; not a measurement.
{"formula": "PrCrGe3", "space_group": "P6_3/mmc", "property": "altermagnetism and spin splitting", "method": {"name": "r²SCAN", "program": "our DFT code", "known_error": "Its classing of a given order agreed with a second analysis for all 137 antiferromagnets in our tests, so it is as sure as the calculated order and structure."}, "notes": ["In the calculated order, spins are opposed in half of the Cr–Cr pairs at 2.95 Å. The real crystal's pattern can be another.", "The class leaves out the moments of the 4f electrons that are held in the core, and so holds only while those have no order of their own.", "The remaining notes are on the crystal's structure and ground state.", "Pr is calculated as trivalent, with its 4f electrons held in the core, so their moment and levels are left out. Its PAW file is pslibrary's, regenerated with an added f projector that was set by agreement with VASP.", "r²SCAN puts the magnetic metals Cr, Fe and Co too low in energy beside many of their compounds, so one that has been made can seem unstable, most of all where that element is among its competing phases.", "r²SCAN can give a metal moments that are too large, or that the real one lacks, and can choose the wrong order."], "structure": {"cell": {"a": 6.173, "c": 5.908}, "sites": [["Pr", "2c", "1/3", "2/3", 0.25], ["Cr", "2a", 0, 0, 0], ["Ge", "6h", 0.8045, 0.609, 0.25]], "relaxed_in": "r²SCAN", "starting_structure": "a measured one from the Crystallography Open Database"}, "values": {"is_altermagnet_without_4f_moments": false, "largest_spin_moment_within_a_sphere_without_4f_moments_μB": 2.74, "best_other_order_less_best_altermagnet_meV_per_magnetic_atom": -64}, "ground_state": {"method": "r²SCAN", "program": "our DFT code", "energy_above_hull_meV_per_atom": 46, "magnetic_order_without_4f_moments": "antiferromagnetic"}, "notes_on_the_results": {"notes": ["It isn't an altermagnet, since a translation takes one spin's atoms to the other's, which makes the two spins' bands the same at every k-point. Of the orders that were searched, the best altermagnet lies 64 meV per Cr higher."]}}